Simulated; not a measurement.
{"material": "amorphous SiO₂/largely crystalline HfO₂ with an oxide layer of 75% Ti and 25% Ge", "family": "dipole layers between amorphous silica and largely crystalline hafnia", "design": {"dopant": "Ti", "codopant": "Ge", "share": 25}, "added_cations_1e14_per_cm2": {"Ge": 1.81, "Ti": 5.44}, "method": "Learned potentials made this structure. NEP89 quenched the two films, and PET-MAD relaxed them, and then, with every mass set to 25 u, melted the middle of the stack at 5000 K, held it at 3200 K for 4.5 ps, cooled it to 1400 K in 9 ps and then to 100 K, and relaxed it. r²SCAN at 500 eV (PAW, Γ point, dipole correction) then relaxed it for up to 12 steps, towards 0.12 eV/Å. Atoms tagged 0 stayed where the potentials put them, and those tagged 2 moved as one body. The undoped stacks' and crystalline oxides' values were calculated beforehand in the DFT code, with the same PAW files. A threshold shift is the vacuum step of a blank, which is the same stack with a layer of HfO₂, less this stack's.", "check_against_measurements": "This method missed its check: for six elements, differences between mean shifts were 0.32 V off, where 0.25 was allowed and predicting no change gives 0.44. That supports a large change's direction, and not its size. The other quantities are unchecked. No measured shift was compared for Ge. Measured with Ti alone, in other stacks: about +0.25 V for 1 nm of its oxide (Maeng et al., Applied Physics Letters 96, 082905, 2010).", "limits": "There is no silicon channel, gate metal or fixed charge, and the layer was put at the interface by hand. The potentials have no explicit long-range electrostatics. PET-MAD's energies favour large dipoles more than r²SCAN's do, so it probably exaggerates differences between layers. The slab's free faces can set its gap. The melt's height is fixed by an assumed volume for each oxide, which the added thickness mostly repeats.", "note": "This is one small glass. Its step scatters from glass to glass by 0.6 to 1.2 V, depending on the layer, so only the mean of many is a prediction. A state's shares are as the DFT code divides it among the atoms, and another division would give other shares.", "zero_of_the_shifts": "The blank only adds HfO₂ to HfO₂, which should shift nothing, yet its vacuum step lies 0.26 ± 0.05 V from that of the stack with no layer, for an unknown cause. So the zero of these shifts is unsure by about that much, and those from the blank were mostly more negative than the measured ones. This layer's mean shift is negative from the blank and positive from the stack with no layer, so the calculation doesn't show which way it moves a threshold.", "threshold_shift_of_all_cells_V": {"mean": -0.078, "standard_error": 0.054, "cells": 124, "mean_from_the_stack_with_no_layer": 0.187}, "r2SCAN": {"vacuum_step_hafnia_less_silica_eV": -1.365, "slab_gap_eV": 3.411, "highest_filled_state_shares": {"O": 0.95, "Si": 0.0, "Hf": 0.05, "Ti": 0.0, "Ge": 0.0}, "lowest_empty_state_shares": {"O": 0.21, "Si": 0.01, "Hf": 0.02, "Ti": 0.75, "Ge": 0.01}, "threshold_shift_V": 0.194, "largest_force_left_eV_per_angstrom": 0.254, "dopants": {"Ge": {"effective_coordination_number": 3.98, "oxygen_bond_angstrom": 1.767, "share_of_its_oxygens_on_Si": 0.12, "share_of_its_oxygens_on_Hf": 0.75}, "Ti": {"effective_coordination_number": 4.2, "oxygen_bond_angstrom": 1.855, "share_of_its_oxygens_on_Si": 0.29, "share_of_its_oxygens_on_Hf": 0.57}}, "Si_O_Si_bridges": 44, "oxygens_on_one_Si": 8, "O_O_bonds": 0}, "structure_from_the_learned_potentials": {"cell_angstrom": [10.5, 10.5, 29.0], "elements": "O O O O O Si Si O O O O O O O Si O O Si O O O Si Si Si Si O O Si O O O Si O Si O O O O O O O Si O O O Si O Si O O Si Si O O Si O Si O O Si Si O O O Si O Si O O Si O Si Hf Hf Hf Hf Hf O O O O Hf O O Hf O Hf Hf Hf O O O O Hf O Hf O O O O O O O O O O O O O O O Hf Hf O Hf O Hf O O O Hf O Hf O O O O Hf O Hf O Hf Hf Hf O O O O O O O O O Hf O Ti Ge O O O O Ti O O O O O O Ge O Ti Ti Ti O O Ti O O", "tags": "111011110011111000011110100010110000011011011000010000010010110001100001212121212122212122111222111222212211211212212212111122111111212212212211111111111111111111111111", "positions_angstrom": [[2.342, 1.319, 12.013], [2.243, 8.404, 10.782], [2.096, 4.883, 10.129], [6.349, 4.383, 5.764], [7.021, 8.965, 9.29], [4.696, 5.226, 12.78], [1.788, 5.09, 11.724], [8.674, 5.098, 18.091], [3.03, 7.819, 6.116], [0.044, 4.913, 8.495], [10.281, 0.376, 9.783], [7.478, 2.741, 12.672], [8.133, 10.123, 11.39], [5.438, 6.406, 11.943], [2.587, 1.59, 10.433], [4.617, 9.996, 6.285], [5.6, 1.878, 5.77], [1.66, 4.864, 8.551], [2.139, 3.711, 7.519], [2.87, 6.348, 16.115], [7.692, 7.495, 11.426], [6.654, 3.471, 11.489], [2.484, 9.158, 9.374], [7.954, 4.515, 6.028], [6.711, 6.305, 10.949], [3.749, 8.804, 8.465], [10.024, 2.492, 7.45], [2.183, 3.877, 5.898], [7.413, 4.865, 11.141], [4.959, 3.397, 7.844], [9.923, 1.494, 11.956], [10.262, 1.841, 10.409], [3.728, 3.622, 5.468], [8.817, 10.15, 6.165], [9.662, 0.844, 5.433], [1.021, 2.878, 5.302], [1.15, 9.013, 8.463], [5.195, 3.833, 12.114], [6.381, 6.493, 9.36], [2.187, 6.271, 7.956], [0.792, 6.347, 12.01], [1.839, 2.369, 13.175], [5.723, 0.973, 8.243], [9.517, 8.423, 9.886], [2.697, 0.203, 9.684], [6.803, 7.678, 8.315], [1.872, 5.429, 5.489], [10.202, 9.527, 8.947], [5.679, 7.827, 7.146], [1.239, 2.402, 10.016], [5.149, 3.364, 6.216], [10.038, 2.383, 5.822], [9.385, 9.998, 7.666], [8.171, 4.303, 7.644], [5.798, 0.552, 6.661], [3.917, 2.35, 9.956], [9.48, 3.697, 8.392], [8.848, 3.365, 5.282], [8.818, 2.27, 15.529], [4.233, 8.568, 6.951], [8.06, 8.78, 10.535], [9.244, 2.961, 9.821], [7.244, 10.468, 6.281], [8.555, 5.945, 5.512], [9.135, 7.288, 6.231], [3.251, 2.673, 13.913], [5.258, 2.326, 9.04], [8.223, 7.359, 7.59], [0.26, 7.228, 6.409], [1.817, 6.752, 6.444], [8.934, 8.699, 5.43], [9.268, 0.073, 12.48], [1.015, 1.35, 23.282], [5.027, 4.808, 19.542], [3.609, 3.1, 22.197], [10.278, 8.574, 19.62], [8.858, 6.6, 22.173], [4.017, 3.104, 20.069], [2.493, 4.849, 21.901], [6.997, 7.945, 18.022], [7.738, 4.851, 21.889], [2.475, 2.859, 17.84], [4.98, 3.104, 23.67], [7.422, 10.094, 23.707], [6.274, 1.349, 23.293], [3.669, 1.183, 18.265], [3.61, 6.602, 22.194], [5.106, 4.467, 16.158], [8.856, 10.1, 22.172], [2.167, 3.098, 23.718], [6.358, 2.636, 18.657], [9.327, 6.683, 20.02], [3.847, 9.959, 20.085], [6.275, 4.85, 23.29], [10.224, 3.1, 23.648], [1.019, 4.848, 23.283], [3.399, 0.047, 15.426], [9.206, 1.654, 17.837], [3.135, 5.455, 12.533], [5.02, 1.356, 21.711], [5.02, 8.35, 21.71], [7.423, 6.6, 23.704], [2.165, 6.6, 23.71], [6.327, 10.166, 19.446], [7.739, 8.35, 21.886], [10.267, 1.354, 21.692], [6.896, 0.541, 16.659], [9.096, 3.144, 20.099], [10.267, 8.354, 21.694], [1.922, 8.671, 16.832], [0.85, 1.756, 14.294], [6.276, 8.348, 23.288], [6.816, 9.058, 16.33], [7.423, 3.101, 23.706], [1.019, 8.351, 23.281], [3.874, 6.459, 19.95], [3.608, 10.103, 22.193], [4.979, 10.103, 23.665], [10.376, 9.369, 12.6], [2.164, 10.101, 23.714], [2.508, 9.984, 18.359], [6.476, 6.421, 19.959], [5.154, 1.27, 19.607], [6.643, 3.278, 15.875], [10.226, 6.601, 23.648], [4.979, 6.602, 23.67], [10.332, 10.208, 15.692], [5.448, 8.457, 19.63], [1.703, 8.035, 19.308], [2.798, 6.842, 18.21], [6.033, 5.418, 17.713], [10.123, 4.778, 19.496], [8.856, 3.101, 22.174], [10.23, 1.436, 19.514], [2.491, 1.352, 21.898], [10.267, 4.848, 21.696], [3.648, 4.696, 17.98], [2.494, 8.354, 21.9], [5.017, 4.855, 21.71], [1.028, 3.187, 19.256], [10.223, 10.106, 23.647], [7.738, 1.35, 21.895], [8.337, 8.35, 15.412], [3.298, 8.536, 15.344], [2.355, 8.264, 13.65], [7.526, 2.14, 17.198], [4.112, 1.557, 14.955], [9.702, 8.331, 17.741], [1.002, 5.731, 18.052], [4.035, 2.754, 16.298], [6.435, 2.666, 10.099], [10.055, 8.403, 16.019], [1.313, 1.188, 17.396], [1.293, 3.658, 16.328], [1.038, 10.369, 19.608], [1.26, 3.723, 12.46], [0.128, 6.689, 15.429], [9.106, 10.181, 20.074], [7.471, 6.284, 18.486], [5.679, 1.257, 14.28], [0.013, 1.447, 15.903], [7.421, 1.874, 14.251], [1.201, 5.489, 16.209], [8.373, 0.386, 13.788], [5.272, 8.376, 15.398], [1.226, 8.119, 12.265], [5.021, 5.252, 14.37], [4.172, 8.416, 18.033]]}, "structure_after_r2SCAN": {"cell_angstrom": [10.5, 10.5, 29.0], "elements": "O O O O O Si Si O O O O O O O Si O O Si O O O Si Si Si Si O O Si O O O Si O Si O O O O O O O Si O O O Si O Si O O Si Si O O Si O Si O O Si Si O O O Si O Si O O Si O Si Hf Hf Hf Hf Hf O O O O Hf O O Hf O Hf Hf Hf O O O O Hf O Hf O O O O O O O O O O O O O O O Hf Hf O Hf O Hf O O O Hf O Hf O O O O Hf O Hf O Hf Hf Hf O O O O O O O O O Hf O Ti Ge O O O O Ti O O O O O O Ge O Ti Ti Ti O O Ti O O", "tags": "111011110011111000011110100010110000011011011000010000010010110001100001212121212122212122111222111222212211211212212212111122111111212212212211111111111111111111111111", "positions_angstrom": [[2.446, 1.349, 11.974], [2.272, 8.539, 10.801], [2.12, 4.918, 10.125], [6.349, 4.383, 5.764], [7.021, 8.956, 9.317], [4.796, 5.292, 12.686], [1.866, 5.155, 11.722], [9.217, 5.751, 17.884], [3.03, 7.819, 6.116], [0.044, 4.913, 8.495], [10.28, 0.373, 9.797], [7.647, 2.78, 12.546], [8.156, 10.077, 11.488], [5.43, 6.445, 11.757], [2.604, 1.625, 10.388], [4.617, 9.996, 6.285], [5.6, 1.878, 5.77], [1.66, 4.864, 8.551], [2.139, 3.711, 7.519], [3.485, 6.829, 15.974], [7.723, 7.481, 11.414], [6.744, 3.503, 11.413], [2.488, 9.217, 9.351], [7.954, 4.515, 6.028], [6.762, 6.312, 10.873], [3.749, 8.804, 8.465], [10.024, 2.492, 7.45], [2.183, 3.877, 5.898], [7.494, 4.894, 11.069], [4.959, 3.397, 7.844], [9.93, 1.461, 11.999], [10.258, 1.832, 10.442], [3.728, 3.622, 5.468], [8.817, 10.15, 6.165], [9.662, 0.844, 5.433], [1.021, 2.878, 5.302], [1.15, 9.013, 8.463], [5.318, 3.877, 12.087], [6.409, 6.46, 9.299], [2.187, 6.271, 7.956], [0.938, 6.452, 12.055], [2.042, 2.454, 13.114], [5.723, 0.973, 8.243], [9.525, 8.434, 9.897], [2.689, 0.281, 9.563], [6.803, 7.678, 8.315], [1.872, 5.429, 5.489], [10.202, 9.527, 8.947], [5.679, 7.827, 7.146], [1.226, 2.418, 10.046], [5.149, 3.364, 6.216], [10.038, 2.383, 5.822], [9.385, 9.998, 7.666], [8.171, 4.303, 7.644], [5.798, 0.552, 6.661], [3.941, 2.392, 9.951], [9.48, 3.697, 8.392], [8.848, 3.365, 5.282], [9.179, 2.54, 15.301], [4.233, 8.568, 6.951], [8.077, 8.782, 10.554], [9.248, 2.952, 9.828], [7.244, 10.468, 6.281], [8.555, 5.945, 5.512], [9.135, 7.288, 6.231], [3.477, 2.78, 13.78], [5.271, 2.332, 9.029], [8.223, 7.359, 7.59], [0.26, 7.228, 6.409], [1.817, 6.752, 6.444], [8.934, 8.699, 5.43], [9.298, 0.045, 12.564], [1.7, 1.893, 23.079], [5.708, 5.34, 19.319], [4.295, 3.644, 21.994], [10.878, 9.063, 19.435], [9.543, 7.144, 21.97], [4.705, 3.665, 19.916], [3.178, 5.392, 21.698], [7.348, 8.586, 17.486], [8.423, 5.394, 21.686], [2.945, 3.374, 17.658], [5.666, 3.648, 23.467], [8.108, 10.638, 23.504], [6.96, 1.892, 23.09], [4.127, 1.75, 18.133], [4.296, 7.145, 21.991], [5.58, 4.834, 16.011], [9.541, 10.643, 21.97], [2.852, 3.641, 23.515], [6.838, 3.178, 18.364], [10.061, 7.178, 19.924], [4.457, 10.484, 19.838], [6.96, 5.393, 23.087], [10.91, 3.643, 23.446], [1.704, 5.391, 23.08], [3.735, 0.387, 15.614], [9.712, 2.157, 17.645], [3.221, 5.479, 12.542], [5.705, 1.9, 21.508], [5.705, 8.894, 21.507], [8.109, 7.144, 23.501], [2.85, 7.144, 23.507], [6.924, 10.742, 19.263], [8.424, 8.893, 21.683], [10.952, 1.897, 21.489], [7.361, 0.953, 16.488], [9.667, 3.668, 19.885], [10.953, 8.897, 21.491], [2.281, 9.03, 16.67], [1.125, 1.834, 14.263], [6.962, 8.891, 23.085], [7.364, 9.595, 15.612], [8.108, 3.645, 23.503], [1.704, 8.894, 23.078], [4.524, 6.968, 19.733], [4.293, 10.647, 21.99], [5.664, 10.647, 23.462], [10.454, 9.4, 12.702], [2.849, 10.644, 23.511], [3.073, 10.477, 18.046], [7.123, 7.091, 19.567], [5.679, 1.797, 19.41], [7.053, 3.574, 15.578], [10.911, 7.145, 23.445], [5.664, 7.145, 23.467], [10.481, 10.49, 15.821], [6.033, 9.038, 19.324], [2.282, 8.508, 19.169], [3.351, 7.318, 18.089], [6.609, 5.915, 17.398], [10.642, 5.333, 19.276], [9.541, 3.644, 21.971], [10.813, 1.939, 19.317], [3.177, 1.896, 21.696], [10.952, 5.392, 21.493], [4.255, 5.123, 17.801], [3.179, 8.897, 21.697], [5.703, 5.398, 21.508], [1.58, 3.688, 19.094], [10.908, 10.649, 23.444], [8.424, 1.893, 21.692], [8.851, 8.381, 15.263], [3.724, 8.847, 15.201], [2.631, 8.554, 13.595], [8.003, 2.533, 17.0], [4.391, 1.843, 14.922], [10.087, 8.466, 17.671], [1.608, 6.155, 17.868], [4.461, 3.164, 16.096], [6.474, 2.666, 10.06], [10.5, 8.625, 15.959], [1.758, 1.7, 17.21], [1.854, 4.149, 16.076], [1.62, 10.854, 19.331], [1.363, 3.772, 12.433], [0.678, 7.013, 15.187], [9.724, 10.705, 19.862], [7.98, 6.98, 17.991], [5.931, 1.45, 14.243], [0.32, 1.707, 15.891], [7.643, 2.146, 14.22], [1.808, 5.938, 16.016], [8.398, 0.334, 13.922], [5.702, 8.866, 14.956], [1.372, 8.223, 12.343], [5.264, 5.473, 14.214], [4.634, 8.927, 17.764]]}, "run_times": ["melt and quench of 2 cells with the learned potential PET-MAD, 64 runs (168 atoms): 2,078 to 5,121 s each on 4 vCPUs (AMD EPYC, Intel Xeon).", "r²SCAN relaxation, 128 runs (168 atoms): 101 to 669 s each on 16 vCPUs (AMD EPYC, Intel Xeon).", "HSE06 single point, 4 runs (168 atoms): 376 to 597 s each on 16 vCPUs (AMD EPYC)."]}